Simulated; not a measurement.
{"formula": "Nd3CuSnS7", "space_group": "P6_3", "property": "Bader charges", "method": {"name": "r²SCAN, with Bader's analysis of the density", "program": "our DFT code", "known_error": "In our tests on ten compounds of lanthanides with 4f in the core, our DFT code's charge on the lanthanide was 0.03 to 0.08 e higher than VASP's, and no other element's differed by more."}, "notes": ["Sites are numbered by element in the order of the structure's list, and are given only where an element's atoms differ by 0.05 e or more.", "A Bader charge is not an oxidation state: in a salt it's usually smaller, and in an alloy it also counts how the atoms share the space.", "Our own script averages the atoms' charges, and gives any maximum of the density on a bond between two like atoms of a non-metal or metalloid to those atoms.", "The values leave out spin–orbit coupling.", "The remaining notes are on the crystal's structure and ground state.", "Nd is calculated as trivalent, with its 4f electrons held in the core, so their moment and levels are left out. Its PAW file is pslibrary's, regenerated with an added f projector that was set by agreement with VASP.", "r²SCAN puts Cu's and Ag's filled d levels too high, so such a compound's gap is typically 0.6 to 1.1 eV too narrow, and can close.", "The ground state's values with spin–orbit coupling are our DFT code's without it, plus the changes that VASP finds in r²SCAN, since our DFT code can't add it with our PAW files that hold 4f electrons in the core."], "structure": {"cell": {"a": 10.079, "c": 6.232}, "sites": [["Nd", "6c", 0.144, 0.3589, 0], ["Cu", "2a", 0, 0, 0.0827], ["Sn", "2b", "1/3", "2/3", 0.4294], ["S", "2b", "1/3", "2/3", 0.8096], ["S", "6c", 0.0875, 0.568, 0.26], ["S", "6c", 0.1054, 0.2545, 0.5607]], "relaxed_in": "r²SCAN", "starting_structure": "a calculated one from the Materials Project"}, "values": {"mean_charges_e": {"Nd": 1.98, "Cu": 0.39, "Sn": 1.61, "S": -1.13}, "charges_of_unlike_sites_e": {"S1": -1.1, "S2": -1.08, "S3": -1.2}, "mean_basin_volumes_Å3": {"Nd": 19.0, "Cu": 13.7, "Sn": 16.5, "S": 26.7}}, "ground_state": {"method": "r²SCAN", "program": "our DFT code", "energy_above_hull_meV_per_atom": 0, "magnetic_order_without_4f_moments": "none"}, "run_times": {"this_property": ["Our DFT code, r²SCAN single point with Bader charges (24 atoms, 96 k-points): 18 s on 16 vCPUs (AMD EPYC)."]}}